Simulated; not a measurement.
{"formula": "KPdRhF6", "space_group": "Imma", "property": "Bader charges", "method": {"name": "r²SCAN, with Bader's analysis of the density", "program": "our DFT code", "known_error": "In our tests on over 100 crystals, our DFT code's and VASP's mean charges of an element differed by 0.01 e in the median, and by about 0.3 e at most, in perchlorates, where our DFT code's match a calculation with all the electrons."}, "notes": ["Sites are numbered by element in the order of the structure's list, and are given only where an element's atoms differ by 0.05 e or more.", "A Bader charge is not an oxidation state: in a salt it's usually smaller, and in an alloy it also counts how the atoms share the space.", "Our own script averages the atoms' charges, and gives any maximum of the density on a bond between two like atoms of a non-metal or metalloid to those atoms.", "The remaining notes are on the crystal's structure and ground state.", "r²SCAN can choose the wrong magnetic order, or give one to a crystal that really has none."], "caution": "The crystal's structure or ground state is in some doubt; see the notes after the results.", "structure": {"cell": {"a": 7.331, "b": 7.452, "c": 10.579}, "sites": [["K", "4e", 0, 0.25, 0.6087], ["Pd", "4c", 0.25, 0.25, 0.25], ["Rh", "4a", 0, 0, 0], ["F", "4e", 0, 0.25, 0.3534], ["F", "4e", 0, 0.25, 0.9366], ["F", "16j", 0.1978, 0.0251, 0.125]], "relaxed_in": "r²SCAN", "starting_structure": "a calculated one from the Alexandria database"}, "values": {"mean_charges_e": {"K": 0.94, "Pd": 1.32, "Rh": 1.68, "F": -0.66}, "charges_of_unlike_sites_e": {"F1": -0.71, "F2": -0.61, "F3": -0.65}, "mean_basin_volumes_Å3": {"K": 24.5, "Pd": 15.1, "Rh": 12.2, "F": 15.0}}, "ground_state": {"method": "r²SCAN", "program": "our DFT code", "energy_above_hull_meV_per_atom": 29, "magnetic_order": "antiferromagnetic"}, "notes_on_the_results": {"notes": ["The remaining notes are on the crystal's structure and ground state.", "Without a U, the gap in r²SCAN of a compound with moments on an open d shell can be several times too narrow."]}, "run_times": {"this_property": ["Our DFT code, r²SCAN single point with Bader charges (18 atoms, 5×5×5 k-mesh, spin-polarised): 41 s on 16 vCPUs (Intel Xeon)."]}}